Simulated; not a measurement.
{"formula": "Li2CaUTe4", "space_group": "P2/m", "property": "magnetic ground state among collinear orders", "method": {"name": "r²SCAN+rVV10", "program": "dft", "known_error": "On compounds of Ce, Yb and the actinides in our tests, it told rightly whether a magnet has a net moment or is an antiferromagnet in 29 of 41, and gave moments to 30 of 43 that have no magnetic order. Its competing phases and elements may have used any of our builds. Put on one zero, their energies agreed within 0.13 meV per atom in nine of ten, but about one magnetic run in fifty ended in another state."}, "notes": ["The moments are spins alone, and a site's is that within a sphere whose radius is about 0.4 of its atom's shortest bond.", "A label such as Te1 counts that element's sites, in the structure's order.", "The values with spin–orbit coupling rest on a further run, with no atom moved and the spins started along c. All the others leave it out. A small change in an actinide's spin doesn't show that the coupling matters little.", "A partly filled 5f shell has several states in r²SCAN, and a calculation can end in one that is up to 0.1 eV per atom above the lowest, with another gap and another ranking of the magnetic orders. In our tests, r²SCAN's volumes for metals with moments on uranium ran from 4% too small to 7% too large.", "The moments on uranium are the spins alone, without the orbital moment, which opposes the spin and is usually as large or larger. The real moments on uranium, and their order, may be quite different, and in many such metals they vanish.", "DFT can miss strong correlation in the 5f bands of uranium, so the real states at the Fermi level may be quite different.", "r²SCAN+rVV10 can give a metal moments that are too large, or that the real one lacks, and can choose the wrong order."], "caution": "Some of these results are doubtful; see the notes after them.", "structure": {"cell": {"a": 7.425, "b": 4.402, "c": 7.559, "beta": 109.7}, "sites": [["Li", "1a", 0, 0, 0], ["Li", "1f", 0, 0.5, 0.5], ["Ca", "1e", 0.5, 0.5, 0], ["U", "1g", 0.5, 0, 0.5], ["Te", "2m", 0.244, 0, 0.7383], ["Te", "2n", 0.2426, 0.5, 0.2544]], "relaxed_in": "r²SCAN+rVV10", "starting_structure": "a calculated one from the Alexandria database"}, "values": {"magnetic_order": "antiferromagnetic", "kind_of_order_is_decided_in_this_method": false, "net_moment_μB_per_formula_unit": 0.0, "site_moments_μB": {"U": [2.21, -2.21], "Te1": [0.06, -0.06], "Te2": [0.07, -0.07]}, "with_spin_orbit": {"sizes_of_spin_moments_μB": {"U": 2.06}}, "without_it_on_the_same_k_points": {"sizes_of_spin_moments_μB": {"U": 2.2}}, "list_of_orders": [{"order": "the ground state's order (spins opposed in none of the U–U pairs at 4.40 Å, all at 7.42 Å and none at 7.56 Å)", "energy_meV_per_magnetic_atom": -2.4}, {"order": "parallel spins", "energy_meV_per_magnetic_atom": 0}, {"order": "spins opposed in none of the U–U pairs at 4.40 Å, none at 7.42 Å and all at 7.56 Å", "energy_meV_per_magnetic_atom": 0.6}, {"order": "spins opposed in none of the U–U pairs at 4.40 Å, all at 7.42 Å and all at 7.56 Å", "energy_meV_per_magnetic_atom": 1.3}, {"order": "spins opposed in all of the U–U pairs at 4.40 Å, all at 7.42 Å and none at 7.56 Å", "energy_meV_per_magnetic_atom": 7.3}]}, "ground_state": {"method": "r²SCAN+rVV10", "program": "dft", "energy_above_hull_meV_per_atom": 44}, "notes_on_the_results": {"notes": ["By their coarse meshes of k-points, the list's energies can be several meV off.", "The magnetic order is undecided, since the lowest states are too close to rank with confidence. One of them has a net moment of 2.0 μB per formula unit, and the values are for another. Spins are parallel out to 4.40 Å, and opposed in all of the U–U pairs at 7.42 Å and in none at 7.56 Å. The spins form alternating (100) layers, 7.0 Å apart.", "This is the lowest state found from ten collinear starts. The list's distances and energies, per U, are from rougher runs with fewer k-points, on the structure relaxed from parallel spins. With the full k-points, and relaxed only where that promised a gain, this state lies 0.4 meV per U below parallel spins. Relaxing this order promised next to no gain, so its structure is the one to which the parallel start relaxed. The list leaves out further states, from +7.5 up."]}}